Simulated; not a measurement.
{"formula": "Co20Al3B6", "space_group": "Fm-3m", "property": "Bader charges", "method": {"name": "r²SCAN, with Bader's analysis of the density", "program": "our DFT code", "known_error": "In our tests on over 100 crystals, our DFT code's and VASP's mean charges of an element differed by 0.01 e in the median, and by about 0.3 e at most, in perchlorates, where our DFT code's match a calculation with all the electrons."}, "notes": ["Sites are numbered by element in the order of the structure's list, and are given only where an element's atoms differ by 0.05 e or more.", "A Bader charge is not an oxidation state: in a salt it's usually smaller, and in an alloy it also counts how the atoms share the space.", "Our own script averages the atoms' charges, and gives any maximum of the density on a bond between two like atoms of a non-metal or metalloid to those atoms.", "Electrons between the atoms, as in an electride, count as an atom's unless the density has a maximum there.", "The remaining notes are on the crystal's structure and ground state.", "r²SCAN puts the magnetic metals Cr, Fe and Co too low in energy beside many of their compounds, so one that has been made can seem unstable, most of all where that element is among its competing phases.", "r²SCAN can give a metal moments that are too large, or that the real one lacks, and can choose the wrong order."], "structure": {"cell": {"a": 10.399}, "sites": [["Co", "32f", 0.3825, 0.3825, 0.3825], ["Co", "48h", 0, 0.172, 0.172], ["Al", "4a", 0, 0, 0], ["Al", "8c", 0.25, 0.25, 0.25], ["B", "24e", 0.2758, 0, 0]], "relaxed_in": "r²SCAN", "starting_structure": "a calculated one from the Materials Project"}, "values": {"mean_charges_e": {"Co": -0.16, "Al": 2.03, "B": -0.49}, "charges_of_unlike_sites_e": {"Co1": -0.25, "Co2": -0.1, "Al1": 2.1, "Al2": 2.0}, "mean_basin_volumes_Å3": {"Co": 11.0, "Al": 5.3, "B": 7.4}}, "ground_state": {"method": "r²SCAN", "program": "our DFT code", "energy_above_hull_meV_per_atom": 34, "magnetic_order": "ferromagnetic"}, "run_times": {"this_property": ["Our DFT code, r²SCAN single point with Bader charges (29 atoms, 7×7×7 k-mesh, spin-polarised): 40 s on 16 vCPUs (AMD EPYC)."]}}